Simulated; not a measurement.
{"formula": "Bi2Te3", "space_group": "P-3m1", "property": "phonon spectrum", "method": {"name": "harmonic phonons by finite displacements in r²SCAN+rVV10", "program": "The DFT code for the forces and phonopy 4.13 for the interpolation, with our own scripts for the force constants and sums", "known_error": "In our tests of r²SCAN on insulators without moments, the highest optical frequency at Γ, without any longitudinal shift, was typically 1.3% from the measured one (91 crystals) and the entropy at 298 K 1.2% (62), with nine in ten within about 6 and 4%, but one soft polar mode was 30% too low."}, "notes": ["The force constants are from frozen waves at 8 distinct wavevectors, on a superlattice that is at least 15 Å across.", "The LO–TO splitting is from Born charges and ε∞ found by perturbation theory with r²SCAN.", "The sums over the modes are given whether or not the crystal survives to each temperature, and leave out anharmonicity and thermal expansion.", "An instability between the calculated wavevectors could be missed, as could a weak one to a uniform strain.", "The Debye temperature is that of a Debye spectrum with the same mean frequency, and can lie far from the usual one, which rests on the sound waves.", "The vibrations are calculated without spin–orbit coupling, which can shift them with such heavy atoms.", "The remaining notes are on the crystal's structure and ground state.", "The ground state's two gaps alone don't show whether spin–orbit coupling has inverted the bands.", "Without spin–orbit coupling, the gap in r²SCAN+rVV10 of a compound of Pb, Bi or Po can be far wider than the real one, as it is in PbTe and Bi₂Te₃.", "With spin–orbit coupling a gap in r²SCAN+rVV10 is usually too narrow, unless the bands are inverted, so it needn't be nearer the real one than the gap without."], "caution": "Some of these results are doubtful; see the notes after them.", "values": {"has_imaginary_modes": false, "highest_frequency_cm-1": 148, "optical_frequencies_at_gamma_cm-1": [39, 39, 63, 70, 70, 103, 103, 106, 106, 113, 139, 147], "frequencies_at_zone_boundary_cm-1": {"A": [12, 12, 24, 37, 37, 56, 68, 68, 103, 103, 106, 106, 119, 146, 148], "M": [32, 38, 49, 53, 57, 70, 77, 81, 96, 102, 102, 105, 109, 122, 133], "L": [35, 37, 51, 51, 56, 72, 75, 83, 98, 100, 101, 105, 109, 121, 134]}, "dispersion_cm-1": {"(ζ, 0, 0)": {"ζ = 0": [0, 0, 0, 39, 39, 63, 70, 101, 103, 106, 106, 113, 129, 139, 147], "ζ = 1/8*": [10, 15, 22, 40, 48, 62, 75, 90, 98, 101, 107, 117, 129, 136, 141], "ζ = 1/4*": [21, 25, 44, 44, 58, 61, 76, 85, 90, 98, 105, 114, 121, 130, 134], "ζ = 3/8*": [27, 33, 48, 50, 58, 70, 81, 85, 89, 94, 102, 109, 112, 124, 133], "ζ = 1/2": [32, 38, 49, 53, 57, 70, 77, 81, 96, 102, 102, 105, 109, 122, 133]}, "(ζ, ζ, 0)": {"ζ = 0": [0, 0, 0, 39, 39, 63, 70, 101, 103, 106, 106, 113, 129, 139, 147], "ζ = 1/6": [32, 38, 41, 51, 51, 61, 70, 87, 91, 100, 103, 113, 125, 125, 128], "ζ = 1/4*": [37, 43, 49, 53, 59, 70, 73, 81, 94, 98, 109, 109, 113, 118, 122], "ζ = 1/3": [42, 42, 54, 59, 59, 72, 74, 84, 84, 107, 107, 107, 113, 117, 117], "ζ = 1/2": [32, 38, 49, 53, 57, 70, 77, 81, 96, 102, 102, 105, 109, 122, 133]}, "(0, 0, ζ)": {"ζ = 0": [0, 0, 0, 39, 39, 63, 70, 70, 103, 103, 106, 106, 117, 146, 147], "ζ = 1/8*": [4, 4, 9, 39, 39, 62, 70, 70, 103, 103, 106, 106, 118, 146, 147], "ζ = 1/4*": [8, 8, 16, 38, 38, 60, 69, 69, 103, 103, 106, 106, 118, 146, 147], "ζ = 3/8*": [11, 11, 22, 38, 38, 57, 69, 69, 103, 103, 106, 106, 119, 146, 148], "ζ = 1/2": [12, 12, 24, 37, 37, 56, 68, 68, 103, 103, 106, 106, 119, 146, 148]}}, "density_of_states": {"bin_width_cm-1": 10, "percent_of_modes": [0, 2, 4, 8, 9, 10, 7, 7, 8, 10, 12, 10, 9, 4, 1]}, "mean_frequency_cm-1": 81, "mean_frequency_by_element_cm-1": {"Bi": 69, "Te": 89}, "debye_temperature_of_the_mean_frequency_K": 156, "widest_gap_cm-1": 0, "zero_point_energy_meV_per_atom": 15.1, "vibrational_free_energy_meV_per_atom": {"50 K": 13, "100 K": 3, "200 K": -33, "298 K": -80, "600 K": -271, "1000 K": -584}, "vibrational_entropy_J_per_K_mol_atoms": {"50 K": 11.9, "100 K": 25.4, "200 K": 41.5, "298 K": 51.3, "600 K": 68.6, "1000 K": 81.3}, "isochoric_heat_capacity_J_per_K_mol_atoms": {"50 K": 16.0, "100 K": 22.0, "200 K": 24.1, "298 K": 24.6, "600 K": 24.9, "1000 K": 24.9}, "isochoric_specific_heat_at_298_K_J_per_g_K": 0.153, "mean_on_site_force_constant_N_per_m": {"Bi": 73, "Te": 66}, "rms_displacement_along_one_axis_at_298_K_Å": null, "rms_displacement_along_one_axis_at_0_K_Å": null, "rms_displacement_by_axis_at_298_K_Å": null}, "measured": ["Measured on Bi2Te3 (rhombohedral, R-3m): Debye temperature 155 K.", "Measured on Bi2Te3 (R-3m): Debye temperature 155 K (calorimetric, low-temperature limit).", "Measured on Bi2Te3 (R-3m): Debye temperature 155 K (calorimetric, near 0 K, from T^3 law).", "Measured on Bi2Te3 (R-3m): heat capacity 124.7 J/(mol K) (298 K).", "Measured on Bi2Te3 (R-3m): heat capacity 124 J/(mol K) (polycrystal, 300 K).", "Measured on Bi2Te3 (tetradymite, R-3m): heat capacity 124 J/(mol K) (300 K).", "Measured on Bi2Te3 (tetradymite, R-3m): highest zone-centre phonon 134 cm⁻¹ (Raman spectroscopy).", "Measured on Bi2Te3 (R-3m): highest zone-centre phonon 137.6 cm⁻¹ (4 K, Raman scattering).", "Measured on Bi2Te3 (R-3m): standard entropy 260.9 J/(mol K) (298 K).", "Measured on Bi2Te3 (R-3m): standard entropy 52.18 J/(K·mol of atoms) (298 K)."], "structure": {"cell": {"a": 4.376, "c": 10.745}, "sites": [["Bi", "2d", "1/3", "2/3", 0.1907], ["Te", "1a", 0, 0, 0], ["Te", "2d", "1/3", "2/3", 0.6492]], "relaxed_in": "r²SCAN+rVV10", "starting_structure": "a calculated one from the Alexandria database"}, "ground_state": {"method": "r²SCAN+rVV10", "program": "dft", "energy_above_hull_meV_per_atom": 0, "magnetic_order": "none"}, "notes_on_the_results": {"notes": ["No mode is imaginary at the wavevectors that were calculated. Between them the interpolation dips to 4i cm⁻¹ in a few modes, which is probably its own error.", "The optical frequencies at Γ are without the shift of the longitudinal modes, which takes none above the highest.", "The zone's boundary is listed only where a wave doubles the cell. The softest mode there has 53% of its kinetic energy on Bi and 47% on Te, and moves the atoms mostly perpendicular to c.", "The spectrum has no gap wider than 6 cm⁻¹.", "The displacements are unsettled and may be far off, and the sums at 50 to 200 K are less sure than the rest, since they rest on the longest waves, which the interpolation makes too soft.", "The dispersion's lines are in the reciprocal axes of the conventional cell, and run from Γ up to the wave that doubles the primitive cell. A point with * is interpolated, which is least sure for the lowest branches, and can make a real mode imaginary. At ζ = 0 the longitudinal modes have their shift for that direction. Here the interpolation may well make the lowest modes too soft.", "The remaining notes are on the crystal's structure and ground state.", "The crystal's relaxation began in space group C2/m with 5 atoms in the primitive cell, and ended within 0.03 Å of the higher symmetry of space group P-3m1."]}, "run_times": {"this_property": ["r²SCAN+rVV10 single point (5 atoms, 432 k-points): 16 s on 4 vCPUs (Intel Xeon).", "r²SCAN+rVV10 single point, 35 runs: from 13 s (5 atoms, 432 k-points) to 4.1 min (30 atoms, 72 k-points) on 16 vCPUs, summing to 44 min.", "r²SCAN DFPT permittivity and Born charges with their ground state (5 atoms, 120 k-points, 676-point k-mesh for the density and further k-points of its own for the field's response): 2.1 min on 16 vCPUs (AMD EPYC).", "phonopy, phonon spectrum and thermal properties from given force constants (5 atoms): 2 s on 4 vCPUs (AMD EPYC).", "phonopy, phonon density of states from given force constants (5 atoms): 1 s on 4 vCPUs (AMD EPYC).", "phonopy, phonon dispersion from given force constants (5 atoms): 2 s on 4 vCPUs (AMD EPYC).", "Together these used 12 vCPU-hours."]}}